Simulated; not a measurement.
{"formula": "NaHIBr", "space_group": "Cm", "property": "spin–orbit splittings at the band edges", "method": {"name": "r²SCAN with spin–orbit coupling", "program": "dft", "known_error": "In our tests on 11 semiconductors with no atom heavier than tellurium, r²SCAN's split-off energies were typically 5% under the measured ones (in Carrier and Wei, arXiv:cond-mat/0403409), while its gaps are usually too narrow, and its spin splittings have had only one test against measurement (Sakano et al., arXiv:1205.3005)."}, "notes": ["The bands, and so the gap, were made self-consistent with spin–orbit coupling, with no atom moved.", "Coordinates of k are in the reciprocal axes of the conventional cell.", "The remaining notes are on the crystal's structure and ground state.", "The gap of a halide in r²SCAN+rVV10 is typically 25 to 35% too narrow, by our tests.", "With spin–orbit coupling a gap in r²SCAN+rVV10 is usually too narrow, so it needn't be nearer the real one than the gap without."], "caution": "The crystal's structure or ground state is in some doubt; see the notes after the results.", "structure": {"cell": {"a": 7.329, "b": 4.788, "c": 7.483, "beta": 122.49}, "sites": [["Na", "2a", 0, 0, 0], ["H", "2a", 0.492, 0, 0.4588], ["I", "2a", 0.4875, 0, 0.7111], ["Br", "2a", 0.4767, 0, 0.2247]], "relaxed_in": "r²SCAN+rVV10", "starting_structure": "a calculated one from the Alexandria database"}, "values": {"r²SCAN_gap_without_the_coupling_eV": 4.22, "r²SCAN_gap_with_the_coupling_eV": 3.94, "valence_top_at": "near k = (0, 0, 0.08)", "conduction_bottom_at": "near k = (0.83, 0, 0)", "valence_split_off_energy_eV": 0.91, "valence_spin_splitting_meV": 21, "valence_spin_splitting_coefficient_α_eV_Å": 0.23, "conduction_spin_splitting_meV": 9, "conduction_spin_splitting_coefficient_α_eV_Å": 0.07}, "ground_state": {"method": "r²SCAN+rVV10", "program": "dft", "energy_above_hull_meV_per_atom": 68, "magnetic_order": "none"}, "notes_on_the_results": {"notes": ["Without the coupling, the valence edge at Γ has three levels within 228 meV. With it, the second pair of levels there lies 168 meV lower than the first, and the third 1.00 eV lower. That fits one threefold level which the crystal field has split, with a split-off energy of 905 meV, though the levels' orbitals weren't examined.", "Without the coupling, the conduction edge isn't a threefold level that lies clear of the other bands, so it gets no split-off energy.", "Spins at the valence edge: the band's two branches lie 21 meV apart. The edge lies 0.083 Å⁻¹ from Γ, where time reversal makes them meet, and 7.5 meV higher than the band there. Near Γ they part by 2αk, with a linear coefficient α of 0.23 eV Å along [0 0 1], 0.09 along [0 1 0], and next to nothing at right angles to both. The spins circle round the point at right angles to k, in Rashba's pattern. Their component along any one axis makes up at most 54% of their squared length, with each direction of k weighted by its splitting squared. Rashba's pattern makes up 93% of the spins' squared length, with the same weights.", "Spins at the conduction edge: the band's two branches lie 8.9 meV apart. The edge lies 0.169 Å⁻¹ from the zone-boundary point k = (1, 0, −1), where time reversal makes them meet, and 4.2 meV lower than the band there. Near that point they part by 2αk, with a linear coefficient α of 0.07 eV Å roughly along [1 0 2], under 0.05 along [0 1 0], and next to nothing at right angles to both. The spins mix Rashba's pattern with Dresselhaus's. Their component along any one axis makes up at most 63% of their squared length, with each direction of k weighted by its splitting squared. Rashba's pattern makes up 48% of the spins' squared length, with the same weights.", "The remaining notes are on the crystal's structure and ground state.", "The crystal's relaxation moved far from the starting structure."]}, "run_times": {"this_property": ["r²SCAN single point, 2 runs (4 atoms): 7 s (96 k-points) and 15 s (360 k-points) on 4 vCPUs (Intel Xeon).", "r²SCAN single point with band energies, 4 runs (4 atoms, 96 k-points): from 7 s (bands at 15 k-points) to 17 s (bands at 139 k-points) on 4 vCPUs (Intel Xeon), summing to 41 s.", "r²SCAN+SOC single point with band energies (4 atoms, 96 k-points, with a search for the band edges over many further k-points): 10 s on 16 vCPUs (Intel Xeon).", "Together these used 6.9 vCPU-minutes."]}}